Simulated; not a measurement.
{"formula": "BaNbO2N", "space_group": "P4mm", "property": "spin–orbit splittings at the band edges", "method": {"name": "r²SCAN with spin–orbit coupling", "program": "dft", "known_error": "In our tests on 11 semiconductors with no atom heavier than tellurium, r²SCAN's split-off energies were typically 5% under the measured ones (in Carrier and Wei, arXiv:cond-mat/0403409), while its gaps are usually too narrow, and its spin splittings have had only one test against measurement (Sakano et al., arXiv:1205.3005)."}, "notes": ["The bands, and so the gap, were made self-consistent with spin–orbit coupling, with no atom moved.", "Coordinates of k are in the reciprocal axes of the conventional cell.", "The remaining notes are on the crystal's structure and ground state.", "The gap in r²SCAN is typically 20 to 30% too narrow, by our tests."], "values": {"r²SCAN_gap_without_the_coupling_eV": 1.83, "r²SCAN_gap_with_the_coupling_eV": 1.81, "valence_top_at": "near k = (0.41, 0.24, 0)", "conduction_bottom_at": "Γ", "valence_spin_splitting_meV": 35, "conduction_spin_splitting_meV": 0, "conduction_spin_splitting_coefficient_α_eV_Å": "under 0.05"}, "measured": ["Measured on BaNbO2N (Pm-3m): band gap 2.0 eV (powder, diffuse reflectance).", "Measured on BaNbO2N (alloy, Pm-3m): band gap 1.8 eV (optical absorption edge).", "Measured on BaNbO2N (perovskite, Pm-3m): band gap 1.7 eV."], "structure": {"cell": {"a": 4.051, "c": 4.468}, "sites": [["Ba", "1a", 0, 0, 0], ["Nb", "1b", 0.5, 0.5, 0.4876], ["O", "2c", 0.5, 0, 0.5597], ["N", "1b", 0.5, 0.5, 0.0855]], "relaxed_in": "r²SCAN", "starting_structure": "a calculated one from the Open Quantum Materials Database"}, "ground_state": {"method": "r²SCAN", "program": "dft", "energy_above_hull_meV_per_atom": 25, "magnetic_order": "none"}, "notes_on_the_results": {"notes": ["Without the coupling, neither edge is a threefold level that lies clear of the other bands, so no split-off energy is given.", "Spins at the valence edge: the band's two branches lie 35 meV apart. The edge is a valley away from the k-points at which time reversal makes them meet, so it has no linear coefficient. Of such points the band comes nearest to the edge at M, 17 meV lower, near which its branches part by 2αk, with α of 0.12 eV Å across [0 0 1] and next to nothing along it.", "Spins at the conduction edge: the band's two branches lie within 1 meV of each other. Near Γ they have no splitting that is linear in k, or one with a coefficient under 0.05 eV Å. The fit gives about 0.030, which is too small to be resolved here.", "The remaining notes are on the crystal's structure and ground state.", "The crystal lies 25 meV per atom above another structure of this formula, one from our own calculations in space group Pmc2_1."]}, "run_times": {"this_property": ["r²SCAN+SOC single point with band energies (5 atoms, 128 k-points, with a search for the band edges over many further k-points): 16 s on 16 vCPUs (AMD EPYC)."]}}